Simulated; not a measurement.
{"formula": "Pb4V2O4(Se2O5)(SeO3)4", "space_group": "Fdd2", "property": "an insulator's quasiparticle gap, as photoemission measures it", "method": {"name": "G₀W₀, starting from the crystal as relaxed in r²SCAN", "program": "dft", "settings": {"start": "r²SCAN"}, "as_run": ["G₀W₀ from r²SCAN, by the DFT code, on the structure that r²SCAN relaxed in the DFT code, with the screening's full dependence on frequency and without spin–orbit coupling or phonons."], "by_quantity": ["band gap, least direct gap: G₀W₀ from r²SCAN"], "in_general": "One step of many-body perturbation theory corrects a starting functional's band edges for screened exchange and correlation. Excitons, phonons and spin–orbit coupling, which usually lower absorption edges, are left out. Started from r²SCAN it averaged 0.1 eV above 24 simple solids' measured gaps, and started from HSE06 0.3, scattering by 0.2. Those tests extrapolated the basis, where this calculation takes the DFT code's correction for it, and their errors needn't hold where compact d or f levels form a band edge. The DFT code calculates the quasiparticle levels. Our own scripts extrapolate them in k-points, apply the DFT code's correction for the incomplete basis, interpolate the corrections onto the crystal's denser bands, and for heavy atoms may estimate spin–orbit coupling from its effect in r²SCAN."}, "notes": ["G₀W₀ from r²SCAN, by the DFT code, on the structure that r²SCAN relaxed in the DFT code, with the screening's full dependence on frequency and without spin–orbit coupling or phonons."], "caution": "Some of these results are doubtful; see the notes after them.", "values": {"band_gap_by_G₀W₀_from_r²SCAN_in_eV": 4.16, "least_direct_gap_by_G₀W₀_from_r²SCAN_in_eV": 4.16, "excess_of_the_least_direct_gap_over_the_band_gap_by_G₀W₀_from_r²SCAN_in_eV": 0}, "structure": {"cell": {"a": 12.318, "b": 25.007, "c": 13.1}, "sites": [["Pb", "16b", 0.1047, 0.2106, 0], ["Pb", "16b", 0.1172, 0.1306, 0.7175], ["V", "16b", 0.11, 0.1324, 0.2564], ["Se", "16b", 0.0972, 0.0599, 0.9587], ["Se", "16b", 0.1075, 0.4495, 0.7252], ["Se", "16b", 0.1188, 0.0292, 0.5074], ["O", "8a", 0, 0, 0.4443], ["O", "16b", 0.0146, 0.4268, 0.5337], ["O", "16b", 0.0281, 0.404, 0.7908], ["O", "16b", 0.0458, 0.208, 0.5627], ["O", "16b", 0.046, 0.0582, 0.8387], ["O", "16b", 0.0598, 0.0564, 0.6112], ["O", "16b", 0.0636, 0.1671, 0.1602], ["O", "16b", 0.0692, 0.2251, 0.8038], ["O", "16b", 0.0723, 0.1563, 0.3949], ["O", "16b", 0.0737, 0.3296, 0.4644], ["O", "16b", 0.0858, 0.3698, 0.205]], "relaxed_in": "r²SCAN", "starting_structure": "a measured one from the Crystallography Open Database"}, "notes_on_the_results": {"notes": ["Band gap by G₀W₀: 4.16 eV, direct, at Γ. Other k-points, in another valley or along a flat band, lie so near an edge in energy that whether the gap is direct is too close to tell. Taken at face value, the conduction band is 0.01 eV higher at the zone-boundary point k = (0, 1, 0) than at Γ. In r²SCAN the conduction-band bottom is at a point near k = (0.6, 0, 0), where G₀W₀'s band is too near its own bottom to tell which is lower. Here k is in the reciprocal axes of the conventional cell.", "In r²SCAN, G₀W₀'s two edge states lie 2.56 eV apart. With bare exact exchange in place of r²SCAN's exchange and correlation they would lie 13.5 eV apart, so screening takes back 9.3 eV. The quasiparticles' weights Z are 0.77 at the top and 0.72 at the bottom.", "Convergence: 8 k-points, with the screening and the empty bands cut off at 100 eV, give an unconverged 4.40 eV between the final edge states. Extrapolating the mesh, from 3 and 8 points, changes that by −0.01 eV. The DFT code's own correction for the incomplete basis, taken from two further runs on that finer mesh, one without it and one with it and with the program's own choice of bands and screening cutoff, changes those states' separation by −0.23 eV. The numerical error is about ±0.25 eV, mostly from the basis. That error's share from the basis isn't measured for this crystal, but is taken as 40% of the correction, and at least 0.25 eV.", "The compact d levels of V converge very slowly with the basis in GW, so where they form a band edge, the gap rests on the DFT code's correction for that basis, and may be off by a few tenths of an eV. But its accuracy isn't established for V, where the error may be larger. Spin–orbit coupling narrows r²SCAN's gap by 0.03 eV, and with its effect on each edge G₀W₀ would give about 4.13 eV."], "on_the_method": {"caveats": ["The compact d levels of V converge very slowly with the basis in GW, so where they form a band edge, the gap rests on the DFT code's correction for that basis, and may be off by a few tenths of an eV. But its accuracy isn't established for V, where the error may be larger.", "The numerical error is about ±0.25 eV, mostly from the basis. That error's share from the basis isn't measured for this crystal, but is taken as 40% of the correction, and at least 0.25 eV."], "uncertainty_of_the_calculation": {"band gap": "0.25 eV"}}}, "run_times": {"this_calculation": ["G₀W₀@r²SCAN quasiparticle energies with their ground state, 2 runs (66 atoms, 2,595 bands, 100 eV screening cutoff): 2.1 min (3 k-points) and 3.1 min (2×2×2 k-mesh) on 60 vCPUs (AMD EPYC).", "G₀W₀@r²SCAN quasiparticle energies without the basis correction, with their ground state (66 atoms, 2×2×2 k-mesh, 2,595 bands, 100 eV screening cutoff): 4.0 min on 60 vCPUs (Intel Xeon).", "G₀W₀@r²SCAN quasiparticle energies with the basis correction, with their ground state (66 atoms, 2×2×2 k-mesh, 1,610 bands, 101 eV screening cutoff): 2.0 min on 60 vCPUs (AMD EPYC).", "r²SCAN+SOC single point with band energies (66 atoms, 9 k-points, with a search for the band edges over many further k-points): 2.6 min on 16 vCPUs (AMD EPYC).", "Together these used 12 vCPU-hours."]}}